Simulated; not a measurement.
{"formula": "VNi3Pt", "space_group": "Cm", "property": "plasma frequency and Fermi velocity", "method": {"name": "r²SCAN", "program": "The DFT code and BoltzTraP2 26.3.1", "known_error": "In our tests on 28 metals, its plasma frequencies missed the measured ones by 13% in the median and were mostly too high, most of all in the magnets Fe and FeSn, at 1.7 and 2.6 times the measured."}, "notes": ["BoltzTraP2 interpolated the bands from 922 irreducible k-points. The sums over the Fermi surface are at 300 K, without spin–orbit coupling. The plasma frequency is Drude's, unscreened. All electrons are taken to have one mean free path λ, which isn't calculated. Correlations that make electrons heavier are left out.", "These are the figures of the magnetic order that is given, and can change much with that order."], "caution": "The crystal's structure or ground state is in some doubt; see the notes after the results.", "values": {"plasma_frequency_eV": 3.23, "rms_fermi_velocity_1e5_m_per_s": 2.16, "resistivity_times_mean_free_path_1e-16_ohm_m2": 11.8, "lowest_plasma_frequency_eV": 2.75, "highest_plasma_frequency_eV": 3.94, "resistivity_times_mean_free_path_along_best_axis_1e-16_ohm_m2": 8.21, "resistivity_times_mean_free_path_along_worst_axis_1e-16_ohm_m2": 15.4, "spin_polarisation_of_current_percent": 22}, "structure": {"cell": {"a": 8.119, "b": 3.577, "c": 5.777, "beta": 134.85}, "sites": [["V", "2a", 0, 0, 0], ["Ni", "2a", 0.2059, 0, 0.6101], ["Ni", "2a", 0.3967, 0, 0.1862], ["Ni", "2a", 0.6139, 0, 0.8067], ["Pt", "2a", 0.8027, 0, 0.4027]], "relaxed_in": "r²SCAN", "starting_structure": "a calculated one from the Alexandria database"}, "ground_state": {"method": "r²SCAN", "program": "dft", "energy_above_hull_meV_per_atom": 51, "magnetic_order": "ferrimagnetic"}, "notes_on_the_results": {"notes": ["The plasma frequency is 3.94 eV along b, 2.85 at 16° from a and 2.75 at 16° from the normal to the ab plane, with a root mean square of 3.23.", "The resistivity times λ is 8.21 × 10⁻¹⁶ Ω m² along b, 14.7 at 16° from the normal to the bc plane and 15.4 at 16° from c, with a harmonic mean of 11.8.", "The mean plasma frequency is 2.52 eV for the majority spin and 2.02 eV for the minority spin, which add in squares. In these sums the two spins have 0.26 and 0.75 states per eV and atom, with root-mean-square velocities of 3.34 and 1.57 × 10⁵ m/s. With one relaxation time, the current's spin polarisation is 22%, in favour of the majority spin.", "The remaining notes are on the crystal's structure and ground state.", "DFT often gives a metal weak moments that the real one lacks, so this one's may not be real."]}, "run_times": {"this_property": ["r²SCAN single point with band energies, 4 runs (5 atoms, 1,620 k-points, spin-polarised): from 27 s (bands at 328 k-points) to 38 s (bands at 461 k-points) on 16 vCPUs (AMD EPYC), summing to 2.0 min.", "BoltzTraP2, band interpolation and Boltzmann transport, 2 runs (5 atoms, 9 bands): 8 s (328 irreducible k-points) and 10 s (922 irreducible k-points) on 4 vCPUs (AMD EPYC).", "Together these used 34 vCPU-minutes."]}}